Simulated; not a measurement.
{"formula": "Sr2ScAu3Sn4", "space_group": "P-4m2", "property": "plasma frequency and Fermi velocity", "method": {"name": "r²SCAN", "program": "The DFT code and BoltzTraP2 26.3.1", "known_error": "In our tests on 28 metals, its plasma frequencies missed the measured ones by 13% in the median and were mostly too high, most of all in the magnets Fe and FeSn, at 1.7 and 2.6 times the measured."}, "notes": ["BoltzTraP2 interpolated the bands from 1320 irreducible k-points. The sums over the Fermi surface are at 300 K, without spin–orbit coupling. The plasma frequency is Drude's, unscreened. All electrons are taken to have one mean free path λ, which isn't calculated. Correlations that make electrons heavier are left out.", "The remaining notes are on the crystal's structure and ground state.", "r²SCAN puts grey tin, the reference for Sn, about 0.1 eV per atom too far below white tin, the metal (against the real difference in Mehl et al., arXiv:2010.07168). So a metal's formation energy can be about 0.1 eV too high for each Sn atom, as our fit to measured intermetallics also finds, with a wide scatter. That changes its energy above the hull only where elemental Sn is a competing phase."], "structure": {"cell": {"a": 4.554, "c": 12.343}, "sites": [["Sr", "2g", 0, 0.5, 0.2553], ["Sc", "1a", 0, 0, 0], ["Au", "1b", 0.5, 0.5, 0], ["Au", "2g", 0, 0.5, 0.6386], ["Sn", "1c", 0.5, 0.5, 0.5], ["Sn", "1d", 0, 0, 0.5], ["Sn", "2g", 0, 0.5, 0.8581]], "relaxed_in": "r²SCAN", "starting_structure": "a calculated one from the Alexandria database"}, "values": {"plasma_frequency_eV": 3.66, "rms_fermi_velocity_1e5_m_per_s": 5.95, "resistivity_times_mean_free_path_1e-16_ohm_m2": 24.1, "lowest_plasma_frequency_eV": 1.48, "highest_plasma_frequency_eV": 4.36, "resistivity_times_mean_free_path_along_best_axis_1e-16_ohm_m2": 17.4, "resistivity_times_mean_free_path_along_worst_axis_1e-16_ohm_m2": 105}, "ground_state": {"method": "r²SCAN", "program": "dft", "energy_above_hull_meV_per_atom": 94, "magnetic_order": "none"}, "notes_on_the_results": {"notes": ["The plasma frequency is 4.36 eV in the ab plane and 1.48 along c, with a root mean square of 3.66. On their own k-mesh, these sums have 0.37 states per eV and atom at the Fermi level.", "The resistivity times λ is 17.4 × 10⁻¹⁶ Ω m² in the ab plane and 105 along c, with a harmonic mean of 24.1."]}, "run_times": {"this_property": ["r²SCAN single point with band energies (10 atoms, 196 k-points, bands at 40 k-points): 63 s on 4 vCPUs (Intel Xeon).", "r²SCAN single point with band energies, 8 runs (10 atoms, 196 k-points): from 15 s (bands at 216 k-points) to 3.1 min (bands at 320 k-points) on 16 vCPUs, summing to 7.7 min.", "BoltzTraP2, band interpolation and Boltzmann transport, 5 runs (10 atoms, 5 bands): from 5 s (40 irreducible k-points) to 12 s (1,320 irreducible k-points) on 4 vCPUs (AMD EPYC), summing to 33 s.", "Together these used 2.2 vCPU-hours."]}}